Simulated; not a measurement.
{"formula": "Sn3GeTe4", "space_group": "R3m", "property": "thermal expansion", "method": {"name": "the quasi-harmonic approximation to first order (Grüneisen's relation), by finite displacements in r²SCAN+rVV10", "program": "The DFT code for the forces and stresses, with our own scripts for the phonons and their sums", "known_error": "In our test of r²SCAN on 31 insulators without moments, mostly simple and all bonded in three dimensions, the mean coefficient near 300 K was typically 9% from the measured one, and nine in ten were within 20%, while the seven whose axes were compared, all uniaxial, were typically 1 × 10⁻⁶/K off along an axis and 4 at worst, which a crystal that expands more may exceed."}, "notes": ["The phonons are frozen waves at 4 special wavevectors, in supercells of up to 32 atoms, with the crystal pulled and pushed by up to 0.8%.", "The modes and the stiffness are kept as at 0 K, so above 300 K a real crystal's coefficient usually rises further than these do.", "The full quasi-harmonic approximation, which lets the crystal soften as it swells, tends to overshoot in insulators. Here the full approximation takes each frequency as a straight line in the strain. In our test on seven cubic crystals, a fifth to a third of its rise over the first-order value came from that simplification.", "In our test, a finer set of wavevectors typically moved the Grüneisen parameter of a group of modes by under 0.1, but by up to 0.4, and its mean frequency by up to 6%.", "The listed modes are at the volume of 0 K, and their Grüneisen parameters are for pressure from all sides. A single mode's is less sure than a group's, above all at a low frequency.", "Left out are defects, melting and other changes of phase, and any anharmonicity beyond the modes' shift with strain.", "A mean coefficient is over the directions, and at one temperature unless a range is named. The bulk moduli are Reuss's bound. Those at 0 and 300 K are the static lattice's at those temperatures' volumes, so they have only the softening that comes from swelling. The modes are grouped by frequency, and their Grüneisen parameters are weighted by heat capacity. Those, the thermal pressures and any compliances are at the volume of 0 K with zero-point motion, and the mean coefficient is the thermal pressure over three times the modulus there.", "Wavevectors q are in the reciprocal axes of the conventional cell.", "The values leave out spin–orbit coupling.", "The remaining notes are on the crystal's structure and ground state.", "The ground state's two gaps alone don't show whether spin–orbit coupling has inverted the bands.", "With spin–orbit coupling a gap in r²SCAN+rVV10 is usually too narrow, unless the bands are inverted, so it needn't be nearer the real one than the gap without."], "caution": "Some of these results are doubtful; see the notes after them.", "values": {"mean_linear_expansion_at_300_K_1e-6_per_K": 14.5, "expansion_by_axis_at_300_K_1e-6_per_K": {"a": 22, "b": 22, "c": -1.3}, "thermal_pressure_by_axis_at_300_K_MPa_per_K": {"a": 2.1, "b": 2.1, "c": 1.1}, "compliances_at_0_K_per_TPa": {"S11 + S12": 16.7, "S13": -10.5, "S33": 36.6}, "mean_linear_expansion_by_temperature_1e-6_per_K": {"100 K": 13.3, "200 K": 14.3, "300 K": 14.5, "400 K": 14.6, "500 K": 14.6, "700 K": 14.6, "1000 K": null, "1300 K": null}, "mean_linear_expansion_from_300_to_1000_K_1e-6_per_K": null, "fully_quasi_harmonic_expansion_at_300_K_1e-6_per_K": 15.8, "mean_gruneisen_parameter_at_300_K": 1.19, "mean_frequency_by_third_of_the_modes_cm-1": {"lowest": 51, "middle": 86, "highest": 124}, "gruneisen_parameter_by_third_of_the_modes": {"lowest": 1.4, "middle": 1.7, "highest": 0.4}, "part_of_mean_expansion_by_third_of_the_modes_1e-6_per_K": {"lowest": 6.0, "middle": 6.8, "highest": 1.7}, "thermal_pressure_at_300_K_MPa_per_K": 1.5, "zero_point_swelling_percent_of_volume": 0.24, "volume_at_300_K_Å3_per_atom": 31.6, "density_at_300_K_g_per_cm3": 6.17, "static_bulk_modulus_GPa": 36, "bulk_modulus_at_0_K_GPa": 36, "bulk_modulus_at_300_K_GPa": 34, "heat_capacity_at_constant_pressure_at_300_K_J_per_K_mol_atoms": 24.9, "specific_heat_at_300_K_J_per_g_K": 0.212, "calculated_wavevectors": [{"at": "q = (1/4, 1/4, 0)", "percent_of_zone": 25.0, "modes_as_cm-1_and_gruneisen_parameter": [[26, -0.3], [40, 0.7], [43, 0.9], [44, 0.7], [49, 1.6], [54, 0.7], [56, 1.5], [59, 1.4], [60, 1.8], [66, 2.1], [69, 1.4], [72, 2.1], [84, 1.7], [88, 1.5], [88, 2.2], [98, 1.3], [101, 1.1], [104, 0.7], [105, 0.5], [113, 0.4], [120, 0.2], [125, 0.1], [141, -0.2], [147, -0.2]]}, {"at": "q = (0, 1/4, 1/2)", "percent_of_zone": 25.0, "modes_as_cm-1_and_gruneisen_parameter": [[23, 0.8], [39, 1.7], [43, 0.3], [46, -0.3], [51, 1.5], [52, 2.2], [54, 0.8], [57, 1.9], [63, 1.6], [66, 1.3], [67, 2.3], [74, 1.4], [85, 0.9], [87, 2.4], [90, 1.9], [98, 1.4], [100, 0.3], [103, 1.3], [106, 1.0], [113, 0.6], [121, 0.0], [131, 0.0], [132, -0.3], [150, -0.1]]}, {"at": "q = (1/4, 1/2, 1/2)", "percent_of_zone": 25.0, "modes_as_cm-1_and_gruneisen_parameter": [[47, 1.6], [49, 1.7], [54, 1.8], [56, 2.3], [60, 1.9], [61, 2.1], [62, 1.9], [68, 1.4], [73, 1.8], [86, 2.6], [86, 2.2], [86, 2.2], [99, 1.6], [104, 1.0], [106, 1.1], [108, 1.2], [110, 1.1], [111, 0.9], [113, 0.6], [118, 0.4], [132, 0.3], [141, 0.0], [145, 0.2], [152, 0.0]]}, {"at": "q = (1/4, 0, 1)", "percent_of_zone": 25.0, "modes_as_cm-1_and_gruneisen_parameter": [[45, 2.3], [47, 2.0], [54, 2.0], [57, 1.9], [60, 2.2], [63, 2.1], [64, 1.1], [65, 1.7], [74, 1.6], [84, 2.4], [85, 2.7], [88, 2.1], [103, 1.5], [104, 1.0], [105, 1.0], [107, 1.4], [110, 0.7], [111, 1.2], [112, 0.7], [117, 0.3], [132, 0.3], [138, 0.0], [147, 0.2], [153, 0.0]]}]}, "structure": {"cell": {"a": 8.819, "c": 11.111}, "sites": [["Sn", "9b", 0.1669, 0.8331, 0], ["Ge", "3a", 0, 0, 0.6442], ["Te", "3a", 0, 0, 0.1822], ["Te", "9b", 0.1613, 0.8387, 0.518]], "relaxed_in": "r²SCAN+rVV10", "starting_structure": "an ordered model of a disordered alloy, made by putting other elements into a structure from the Materials Project or the Crystallography Open Database and relaxing it with the learned potential PET-OMat"}, "ground_state": {"method": "r²SCAN+rVV10", "program": "dft", "energy_above_hull_meV_per_atom": 19, "magnetic_order": "none"}, "notes_on_the_results": {"notes": ["The wavevectors were chosen by the learned potentials PET-OMAD and PET-MAD, which give 20.4 and 13.7 × 10⁻⁶/K for the mean coefficient, on structures that the potentials relaxed and DFT didn't. To judge by them, this set may miss the mean coefficient by 0.4 × 10⁻⁶/K, and an axis by 7.8.", "By 1000 K its length along an axis has changed by over 1.7%, beyond which this first-order theory isn't trusted. At face value, and if the crystal stays solid, its mean coefficients in 10⁻⁶/K are 14.7 at 1000 K, 14.7 at 1300 K and an average of 14.6 from 300 to 1000 K, none of which is counted as a result.", "Modes with a negative Grüneisen parameter cancel 1% of what the rest adds to the mean coefficient.", "In DFT the crystal has no imaginary mode at the wavevectors that were calculated for these numbers, near the volume that zero-point motion gives it. It is stable throughout the zone in the learned potentials PET-OMAD, PET-MAD and PET-OMat, on structures that the potentials relaxed and DFT didn't.", "A separate calculation of its harmonic spectrum, by frozen waves, found no imaginary mode at its own wavevectors.", "The remaining notes are on the crystal's structure and ground state.", "In r²SCAN+rVV10, a gap as narrow as this crystal's is often half the real one, or less."]}, "run_times": {"this_property": ["The learned potential PET-OMAD, relaxation, and quasi-harmonic phonons in supercells (8-atom unit cell): 79 s on 4 vCPUs (Intel Xeon).", "The learned potential PET-MAD, relaxation, and quasi-harmonic phonons in supercells (8-atom unit cell): 89 s on 4 vCPUs (Intel Xeon).", "The learned potential PET-OMat, relaxation, and quasi-harmonic phonons in supercells (8-atom unit cell): 1.8 min on 4 vCPUs (AMD EPYC).", "r²SCAN+rVV10 single point, 20 runs (8 atoms, 256 k-points): 21 to 36 s each on 4 vCPUs (AMD EPYC), summing to 8.6 min.", "r²SCAN+rVV10 single point, 208 runs (32 atoms, 60 k-points): 56 s to 2.2 min each on 16 vCPUs (AMD EPYC), summing to 4.6 h.", "Together these used 74 vCPU-hours."]}}